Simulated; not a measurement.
{"fragment": "SiF3I", "formula": "SiF3I", "face": "CsCl-type RuSi(110)", "about": "Part of a network of reactions for the thermal atomic layer deposition of RuSi on itself. The slab was cut from the crystal at rev-vdW-DF2's lattice (a = 2.931 Å), and is 6.3 Å thick, with its lowest 50% of atoms held and Ru and Si outermost. In rev-vdW-DF2 it had the lowest surface energy of 8 endings of 5 low-index faces that aren't polar, each in its smallest cell, at chemical potentials midway between those of the film's equilibria with its two neighbouring solids. In rev-vdW-DF2's tests of this slab with Cl, CO and an adatom, a finer k-mesh than the energies' moved an energy of adsorption by up to 0.03 eV (1.5%), a wider cell (where the site was the same) by 0.02 eV (1.1%), and more held layers by 0.04 eV (2.2%), where the percentages are of those energies' mean size. The film is taken to be this form of the crystal, though it may grow in another, or be amorphous.", "method": "Plane-wave PAW DFT. rev-vdW-DF2 made the structures and vibrations, from starts that learned potentials proposed, and r²SCAN+rVV10, optB88-vdW and RPBE are single points on those structures. optB88-vdW is close kin to rev-vdW-DF2, so their agreement shows little, and RPBE has no dispersion, so it binds large fragments too weakly. A star marks what is adsorbed. Each fragment is alone in its cell on a clean face, where a film that grows is crowded and rough. Energies are electronic, with no zero-point energy unless they say so. The slab is Ru32Si32, with its lowest 32 atoms held, in a cell of 0.97 nm² by 25 Å, with a dipole correction. Its k-mesh is 2×2 shifted for structures and 3×3 for energies, which are extrapolated from a Gaussian smearing of 0.2 eV. Each energy had a search for lower electronic states. rev-vdW-DF2's also tested for a magnet, and the other methods have spin only where it found one. Free molecules and solids were relaxed in rev-vdW-DF2 too, in cells and meshes of their own, and each method has one cutoff for them and the slab. Atoms count as bonded within 1.22 times the sum of their covalent radii plus 0.1 Å, and hollows of different stacking aren't told apart. Wavenumbers are with the slab held still, so by the reduced mass the stretch of a bond to one of its atoms is too low, by up to about half where that atom is much the lighter.", "search": "The learned potential PET-MAD relaxed 112 starts, which were made by bringing the free molecule down onto the face, so a form that lies behind a barrier isn't among them. It then tried 96 changes to the lowest. Another learned potential relaxed 144 more starts. DFT relaxed 5 of the proposed structures.", "known_errors": ["Against 9 binding energies of H, O and small molecules on Ru, Rh and Ir, derived from measurements, the mean absolute error was 0.33 eV (29% of the mean size) in rev-vdW-DF2, 0.49 (43%) in r²SCAN+rVV10, 0.33 (29%) in optB88-vdW and 0.29 (25%) in RPBE. In rev-vdW-DF2, all of them were too strong. RPBE's error is mostly that of NH₃ and two alkanes, which it binds too weakly or not at all. In rev-vdW-DF2, 7 differences between them of over 0.2 eV (0.61 on average) were 25% off, and 100% had the right sign. So rev-vdW-DF2 missed our pass mark (0.2 eV and 25%, with differences under 50% off and 85% right in sign). Trends between faces are barely tested. No measured case had a halogen, a precursor or a large ligand, or was on Mo or a compound.", "A random 75 early fragments were searched again, about three times as hard and from another seed. In rev-vdW-DF2 that found a state over 0.1 eV lower (3% of a mean formation energy) in 6 of them, by at most 0.8 eV. The larger ones among them had had about 50 to 65 starts on PET-MAD, where later ones have 112."], "adsorption_energy_eV": {"reaction": "SiF3I(g) → SiF3I*", "rev-vdW-DF2": -0.52, "r²SCAN+rVV10": -0.61, "optB88-vdW": -0.56, "RPBE": 0.22, "range": "0.83 eV, 174% of their mean size (0.09 eV without RPBE)", "signs": "differ, but only by RPBE's"}, "formation_energy_eV": {"reaction": "3 HF(g) + SiH4(g) + HI(g) → SiF3I* + 4 H2(g)", "rev-vdW-DF2": -4.95, "r²SCAN+rVV10": -5.34, "optB88-vdW": -5.16, "RPBE": -3.76, "range": "1.58 eV, 33% of their mean size (0.39 eV without RPBE)", "signs": "agree"}, "desorption": {"about": "Whole, by detailed balance with an ideal gas, assuming that every collision sticks with no barrier, on 15 sites a nm². It may react sooner. The adsorbate's atoms vibrate harmonically on a rigid slab, with imaginary modes and those under 50 cm⁻¹ raised to that, which understates the entropy of what is loosely bound.", "°C": [200, 300, 400], "rev-vdW-DF2_zero_point_change_on_adsorbing_eV": 0.01, "free_energy_of_adsorption_at_10_Pa_eV": {"rev-vdW-DF2": [0.71, 0.95, 1.18], "r²SCAN+rVV10": [0.62, 0.86, 1.1], "optB88-vdW": [0.66, 0.91, 1.14]}, "log10_rate_constant_per_s": {"rev-vdW-DF2": [11.3, 12.0, 12.5], "r²SCAN+rVV10": [10.3, 11.3, 11.9], "optB88-vdW": [10.8, 11.7, 12.2], "range": [1.0, 0.7, 0.6]}, "unbound_at_this_structure_or_too_weakly_bound_for_a_rate_in": ["RPBE"]}, "in_rev-vdW-DF2": {"bonded": "I to 1 Ru", "bonds_to_the_slab_Å": {"I5–Ru(s)": [2.82]}, "own_bonds_Å": {"F1–Si2": 1.58, "Si2–F3": 1.58, "Si2–F4": 1.58, "Si2–I5": 2.46}, "bader_charge_e": 0.06, "bader_charges_e": {"F1": -0.85, "Si2": 2.95, "F3": -0.85, "F4": -0.83, "I5": -0.36}, "work_function_eV": {"clean": 5.14, "with_it": 4.73}, "d_band_centre_of_the_bonded_atoms_when_clean_eV": -1.33, "largest_move_of_a_slab_atom_Å": 0.11, "wavenumbers_cm-1": "10 25 30 37 46 73 156 159 205 290 302 430 798 948 953", "structure_Å": "F1 0.00 0.00 3.34; Si2 0.53 -1.43 3.76; F3 2.05 -1.56 3.35; F4 0.42 -1.56 5.33; I5 -0.83 -3.22 2.77; Ru(s) -0.64 -2.98 -0.03"}, "run_times": ["a search for a fragment's poses with the learned potential PET-MAD (69 atoms): 308 s on 16 vCPUs (Intel Xeon).", "relaxations with a learned potential, and not DFT (69 atoms): 17 s on one shared H100.", "rev-vdW-DF2 relaxation of a slab, 6 runs (64 to 69 atoms): 22 to 303 s each on 16 vCPUs (AMD EPYC, Intel Xeon).", "rev-vdW-DF2 single point on a slab, with a search for lower electronic states, 3 runs (64 to 69 atoms): 13 to 255 s each on 16 vCPUs (AMD EPYC, Intel Xeon).", "r²SCAN+rVV10 single point on a slab, with a search for lower electronic states, 2 runs (64 to 69 atoms): 79 to 164 s each on 16 vCPUs (AMD EPYC).", "optB88-vdW single point on a slab, with a search for lower electronic states, 2 runs (64 to 69 atoms): 22 to 33 s each on 16 vCPUs (AMD EPYC).", "RPBE single point on a slab, with a search for lower electronic states, 2 runs (64 to 69 atoms): 19 to 28 s each on 16 vCPUs (AMD EPYC).", "rev-vdW-DF2 force constants of an adsorbate by finite differences in the DFT code (69 atoms): 241 s on 16 vCPUs (AMD EPYC)."]}